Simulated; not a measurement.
{"formula": "C14H14Cl2Sn", "space_group": "C2/c", "property": "Bader charges", "method": {"name": "r²SCAN+rVV10, with Bader's analysis of the density", "program": "our DFT code", "known_error": "In our tests on over 100 crystals, our DFT code's and VASP's mean charges of an element differed by 0.01 e in the median, and by about 0.3 e at most, in perchlorates, where our DFT code's match a calculation with all the electrons."}, "notes": ["Sites are numbered by element in the order of the structure's list, and are given only where an element's atoms differ by 0.05 e or more.", "A Bader charge is not an oxidation state: in a salt it's usually smaller, and in an alloy it also counts how the atoms share the space.", "Our own script averages the atoms' charges, and gives any maximum of the density on a bond between two like atoms of a non-metal or metalloid to those atoms.", "The values leave out spin–orbit coupling.", "The remaining notes are on the crystal's structure and ground state.", "In a crystal of molecules, the gap in r²SCAN+rVV10 was typically 35 to 45% narrower than by G₀W₀ in our tests."], "values": {"mean_charges_e": {"Sn": 1.69, "C": -0.08, "H": 0.06, "Cl": -0.64}, "charges_of_unlike_sites_e": {"C1": -0.37, "C2": -0.01, "C3": -0.04, "C4": -0.05, "C5": -0.04, "C6": -0.05, "C7": -0.03}, "mean_basin_volumes_Å3": {"Sn": 17.9, "C": 11.1, "H": 6.8, "Cl": 31.8}}, "structure": {"cell": {"a": 23.567, "b": 4.702, "c": 11.995, "beta": 92.78}, "sites": [["Sn", "4e", 0, 0.0219, 0.25], ["C", "8f", 0.08, 0.1805, 0.3216], ["C", "8f", 0.1216, 0.0487, 0.848], ["C", "8f", 0.1252, 0.1747, 0.9538], ["C", "8f", 0.1593, 0.1389, 0.7687], ["C", "8f", 0.1659, 0.3808, 0.9802], ["C", "8f", 0.1998, 0.3462, 0.7949], ["C", "8f", 0.2034, 0.4668, 0.9009], ["H", "8f", 0.0676, 0.2963, 0.3952], ["H", "8f", 0.0945, 0.3314, 0.2601], ["H", "8f", 0.0958, 0.1077, 0.0155], ["H", "8f", 0.1572, 0.0426, 0.6862], ["H", "8f", 0.1679, 0.4753, 0.0629], ["H", "8f", 0.229, 0.4131, 0.733], ["H", "8f", 0.2352, 0.3721, 0.4211], ["Cl", "8f", 0.0287, 0.3136, 0.6128]], "relaxed_in": "r²SCAN+rVV10", "starting_structure": "a measured one from the Crystallography Open Database"}, "ground_state": {"method": "r²SCAN+rVV10", "program": "our DFT code", "energy_above_hull_meV_per_atom": 138, "magnetic_order": "none"}, "run_times": {"this_property": ["Our DFT code, r²SCAN+rVV10 single point with Bader charges (62 atoms, 80 k-points): 31 s on 16 vCPUs (AMD EPYC)."]}}